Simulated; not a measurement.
{"formula": "DyTl3", "space_group": "Pm-3m", "property": "relaxed structure and formation energy", "method": {"name": "r²SCAN", "program": "our DFT code", "known_error": "On compounds of trivalent lanthanides with 4f in the core in our tests, it missed measured volumes by 1.5% and five formation enthalpies by 0.1 eV per atom on average. Its competing phases and elements may have used one too. Put on one zero, their energies agreed within 0.13 meV per atom in nine of ten, but about one magnetic run in fifty ended in another state."}, "notes": ["A learned potential took the relaxation's first steps, and DFT finished it. No distortion of lower symmetry was looked for, except any that an order of spins or orbitals brings, so the crystal may be unstable against one.", "The values with spin–orbit coupling rest on a further run, with no atom moved. All the others leave it out. In our tests on six compounds, our DFT code and VASP differed by 0.01 eV per atom on average in the coupling's effect on the formation energy. The coupling's change in the states at the Fermi level is from a coarse mesh of k-points, which in our tests left it up to 0.06 per eV per atom off.", "The hull is built from a list of measured and predicted phases of these elements, in the same method. Most of those were relaxed by a learned potential and then loosely by DFT, which in a few left the potential's cell as it was.", "The states at the Fermi level are averaged over about 0.1 eV.", "Dy is calculated as trivalent, with its 4f electrons held in the core, so their moment and levels are left out. Its PAW file is pslibrary's, regenerated with an added f projector that was set by agreement with VASP.", "Its values with spin–orbit coupling are our DFT code's without it, plus the changes that VASP finds in r²SCAN, since our DFT code can't add it with our PAW files that hold 4f electrons in the core."], "caution": "Some of these results are doubtful; see the notes after them.", "structure": {"cell": {"a": 4.717}, "sites": [["Dy", "1a", 0, 0, 0], ["Tl", "3c", 0, 0.5, 0.5]], "relaxed_in": "r²SCAN", "before_relaxation": {"source": "a calculated one from the Materials Project", "space_group": "Pm-3m", "cell": {"a": 4.717}, "sites": [["Dy", "1a", 0, 0, 0], ["Tl", "3c", 0, 0.5, 0.5]]}}, "values": {"formation_energy_eV_per_atom": -0.294, "energy_above_hull_meV_per_atom": 0, "band_gap_eV": 0.0, "states_at_fermi_level_per_eV_per_atom": 0.47, "unenhanced_sommerfeld_coefficient_mJ_per_K2_per_mol_of_atoms": 1.1, "density_g_per_cm3": 12.27, "volume_Å3_per_atom": 26.24, "magnetic_order_without_4f_moments": "none", "formation_energy_with_spin_orbit_eV_per_atom": -0.325, "band_gap_with_spin_orbit_eV": 0.0, "states_at_fermi_level_with_spin_orbit_per_eV_per_atom": 0.55, "dimensions_of_bonding": 3, "is_polar": false, "nearest_neighbours_Å": {"Dy–Tl": 3.34}, "neighbours": {"Dy": "12 Tl at 3.34 Å [cuboctahedron]", "Tl": "4 Dy at 3.34 Å and 8 Tl at 3.34 Å [cuboctahedron]"}, "lowest_mixture_of_other_formulas": [{"formula": "DyTl2", "space_group": "Cmmm", "share_of_atoms": 0.75, "formation_energy_eV_per_atom": -0.362, "structure_is_from": "OQMD"}, {"formula": "Tl", "share_of_atoms": 0.25}], "energy_above_that_mixture_meV_per_atom": -22}, "measured": ["Measured: formation enthalpy -32.6 kcal/mol (AuCu3 type, 298 K, DTA).", "Measured: formation enthalpy -32.6 kcal/mol, or -0.3534 eV/atom (AuCu3 type, 298 K, DTA)."], "notes_on_the_results": {"notes": ["The formation energy is relative to hcp Dy (with weak ferromagnetic 5d moments in r²SCAN; another order or stacking of that metal may lie slightly lower) and hcp Tl.", "Learned potentials relaxed some other structures of this formula and put them higher, and DFT didn't calculate them, so one may still be lower. The nearest is in space group R-3m, and is estimated to lie about 20 meV per atom higher.", "The relaxed crystal is itself among the listed phases, one from the Materials Project, and the Materials Project or the COD lists a sample in its space group.", "Formation energies here have false steps from one lanthanide to the next. The energy above the hull mostly cancels these steps. These calculations overstate the lanthanides' contraction. In our r²SCAN tests against measured cells, insulators' volumes were typically 2% too large with Pr or Nd and 1 to 2% too small with Dy to Tm, against 0.5% too large with Y, La or Lu.", "No lower state came from starting with parallel or opposed spins."]}, "run_times": {"relaxation_and_ground_state": ["The learned potential PET-OMat, first guess at the structure, which DFT may not use (4 atoms): 7 s on 4 vCPUs (AMD EPYC).", "Our DFT code, r²SCAN single point, 8 runs: from 5 s (4 atoms, 5×5×5 k-mesh, spin-polarised) to 10 s (8 atoms, 250 k-points, spin-polarised, light settings) on 4 vCPUs (AMD EPYC), summing to 54 s.", "Our DFT code, r²SCAN relaxation, 2 runs (4 atoms, 4 steps): 7 s (500 k-points) and 10 s (2,048 k-points) on 4 vCPUs (AMD EPYC).", "Our DFT code, r²SCAN single point with band energies (4 atoms, 500 k-points, bands at 85 k-points): 6 s on 4 vCPUs (AMD EPYC)."]}}